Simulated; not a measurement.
{"series": "A molecule breaks one of a surface atom's bonds (the etchant: H₂O; the surface: Si(100)-(2×1), with one H on each dimer atom; the site: 1; the bond: to H; the atom's end groups: H; the atom's bonds to the solid: 3)", "what_changes": "the proton's relay", "about": "These values are gathered from the members' own records, and the series may have further members that aren't given here. A pair of members is compared in the methods that have both. The methods disagree on it if two put it in opposite orders, each by more than any stated margin, and it's otherwise too close to tell if one is within that margin. Signs are counted likewise. A percentage is null where the mean size is within the margin. Agreement between methods doesn't show that they're right.", "quantities": [{"quantity": "the barrier from the lowest earlier minimum on the surface to the saddle, in eV", "methods_and_checks": ["Plane-wave PAW DFT on slabs in the DFT code, with no zero-point terms. A learned potential proposed the structures, r²SCAN+rVV10 converged them, and any other method is a single point on those. Where 17 saddles from the same search were set against experiments, mostly for small molecules on silicon and metals, r²SCAN+rVV10's energy from the gas was off by 0.38 eV on average (70% of their mean size), and too low in 16. Against seven measured activation energies of eliminations from silanes, halodisilanes and germanes in the gas, r²SCAN+rVV10 with zero-point terms was off by 0.18 eV on average (8%), and missed our mark on the changes between like reactions (0.28 eV off, or about 100% of their mean size). On those molecules ωB97M-V (7%) and CCSD(T) (5%) met our marks. The highest step of one atom's removal didn't predict the measured activation energies of eight whole etches of Si and SiO₂, and missed our mark. Three of those, all by halogens or their atoms, had a stage for which no path to a stable product was found, and the other five were off by 0.8 eV on average (about 80%). RPBE has no dispersion term, so can put a state that dispersion binds, as it does a large adsorbed molecule, far too high. The methods' agreement is therefore also counted without it. A value “on a cluster” is a hybrid's on the slab, corrected to the named method on a cluster that is cut from it, and so isn't independent of that hybrid's."], "members": [{"member": "H₂O", "note": "Its own record lists a doubt.", "r²SCAN+rVV10": 1.2, "CCSD(T) on a cluster": 1.66, "HSE06-D3(BJ)": 1.29, "rev-vdW-DF2": 1.15, "RPBE": 1.26, "ωB97M-V": 1.57}, {"member": "NH₃", "note": "Its own record lists a doubt. Its saddle is very loose, or another motion's.", "r²SCAN+rVV10": 0.66, "CCSD(T) on a cluster": 1.05, "HSE06-D3(BJ)": 0.75, "rev-vdW-DF2": 0.67, "RPBE": 0.85, "ωB97M-V": 0.98}, {"member": "none", "note": "Its own record lists a doubt.", "r²SCAN+rVV10": 1.61, "CCSD(T) on a cluster": 1.91, "HSE06-D3(BJ)": 1.67, "rev-vdW-DF2": 1.54, "RPBE": 1.6, "ωB97M-V": 1.81}], "agreement": {"margin": 0.03, "all methods but CCSD(T) on a cluster and RPBE": {"on_each_member's_sign": {"agree": 3, "disagree": 0}, "on_each_pair's_order": {"agree": 3, "disagree": 0}}, "all methods": {"on_each_member's_sign": {"agree": 3, "disagree": 0}, "on_each_pair's_order": {"agree": 3, "disagree": 0}}, "HSE06-D3(BJ) against r²SCAN+rVV10": {"on_each_member's_sign": {"agree": 3, "disagree": 0}, "on_each_pair's_order": {"agree": 3, "disagree": 0}, "mean_difference": 0.08, "mean_absolute_difference_as_percent_of_the_mean_size": 6.9, "mean_absolute_difference_in_changes_between_members_as_percent_of_their_mean_size": 3.2}, "rev-vdW-DF2 against r²SCAN+rVV10": {"on_each_member's_sign": {"agree": 3, "disagree": 0}, "on_each_pair's_order": {"agree": 3, "disagree": 0}, "mean_difference": -0.0367, "mean_absolute_difference_as_percent_of_the_mean_size": 3.7, "mean_absolute_difference_in_changes_between_members_as_percent_of_their_mean_size": 8.4}, "ωB97M-V against r²SCAN+rVV10": {"on_each_member's_sign": {"agree": 3, "disagree": 0}, "on_each_pair's_order": {"agree": 3, "disagree": 0}, "mean_difference": 0.297, "mean_absolute_difference_as_percent_of_the_mean_size": 25.6, "mean_absolute_difference_in_changes_between_members_as_percent_of_their_mean_size": 17.9}, "CCSD(T) on a cluster against r²SCAN+rVV10": {"on_each_member's_sign": {"agree": 3, "disagree": 0}, "on_each_pair's_order": {"agree": 3, "disagree": 0}, "mean_difference": 0.383, "mean_absolute_difference_as_percent_of_the_mean_size": 33.1, "mean_absolute_difference_in_changes_between_members_as_percent_of_their_mean_size": 16.8}, "RPBE against r²SCAN+rVV10": {"on_each_member's_sign": {"agree": 3, "disagree": 0}, "on_each_pair's_order": {"agree": 3, "disagree": 0}, "mean_difference": 0.08, "mean_absolute_difference_as_percent_of_the_mean_size": 7.5, "mean_absolute_difference_in_changes_between_members_as_percent_of_their_mean_size": 21.1}}}, {"quantity": "the largest rise on the whole way from the reactants to the products, any desorption included, in eV", "methods_and_checks": ["Plane-wave PAW DFT on slabs in the DFT code, with no zero-point terms. A learned potential proposed the structures, r²SCAN+rVV10 converged them, and any other method is a single point on those. Where 17 saddles from the same search were set against experiments, mostly for small molecules on silicon and metals, r²SCAN+rVV10's energy from the gas was off by 0.38 eV on average (70% of their mean size), and too low in 16. Against seven measured activation energies of eliminations from silanes, halodisilanes and germanes in the gas, r²SCAN+rVV10 with zero-point terms was off by 0.18 eV on average (8%), and missed our mark on the changes between like reactions (0.28 eV off, or about 100% of their mean size). On those molecules ωB97M-V (7%) and CCSD(T) (5%) met our marks. The highest step of one atom's removal didn't predict the measured activation energies of eight whole etches of Si and SiO₂, and missed our mark. Three of those, all by halogens or their atoms, had a stage for which no path to a stable product was found, and the other five were off by 0.8 eV on average (about 80%). RPBE has no dispersion term, so can put a state that dispersion binds, as it does a large adsorbed molecule, far too high. The methods' agreement is therefore also counted without it. A value “on a cluster” is a hybrid's on the slab, corrected to the named method on a cluster that is cut from it, and so isn't independent of that hybrid's."], "members": [{"member": "H₂O", "note": "Its own record lists a doubt.", "r²SCAN+rVV10": 1.2, "CCSD(T) on a cluster": 1.66, "HSE06-D3(BJ)": 1.29, "rev-vdW-DF2": 1.15, "RPBE": 1.39, "ωB97M-V": 1.57}, {"member": "NH₃", "note": "Its own record lists a doubt. Its saddle is very loose, or another motion's.", "r²SCAN+rVV10": 0.66, "CCSD(T) on a cluster": 1.05, "HSE06-D3(BJ)": 0.75, "rev-vdW-DF2": 0.67, "RPBE": 0.88, "ωB97M-V": 0.98}, {"member": "none", "note": "Its own record lists a doubt.", "r²SCAN+rVV10": 1.61, "CCSD(T) on a cluster": 1.91, "HSE06-D3(BJ)": 1.67, "rev-vdW-DF2": 1.54, "RPBE": 1.71, "ωB97M-V": 1.81}], "agreement": {"margin": 0.03, "all methods but CCSD(T) on a cluster and RPBE": {"on_each_member's_sign": {"agree": 3, "disagree": 0}, "on_each_pair's_order": {"agree": 3, "disagree": 0}}, "all methods": {"on_each_member's_sign": {"agree": 3, "disagree": 0}, "on_each_pair's_order": {"agree": 3, "disagree": 0}}, "HSE06-D3(BJ) against r²SCAN+rVV10": {"on_each_member's_sign": {"agree": 3, "disagree": 0}, "on_each_pair's_order": {"agree": 3, "disagree": 0}, "mean_difference": 0.08, "mean_absolute_difference_as_percent_of_the_mean_size": 6.9, "mean_absolute_difference_in_changes_between_members_as_percent_of_their_mean_size": 3.2}, "rev-vdW-DF2 against r²SCAN+rVV10": {"on_each_member's_sign": {"agree": 3, "disagree": 0}, "on_each_pair's_order": {"agree": 3, "disagree": 0}, "mean_difference": -0.0367, "mean_absolute_difference_as_percent_of_the_mean_size": 3.7, "mean_absolute_difference_in_changes_between_members_as_percent_of_their_mean_size": 8.4}, "ωB97M-V against r²SCAN+rVV10": {"on_each_member's_sign": {"agree": 3, "disagree": 0}, "on_each_pair's_order": {"agree": 3, "disagree": 0}, "mean_difference": 0.297, "mean_absolute_difference_as_percent_of_the_mean_size": 25.6, "mean_absolute_difference_in_changes_between_members_as_percent_of_their_mean_size": 17.9}, "CCSD(T) on a cluster against r²SCAN+rVV10": {"on_each_member's_sign": {"agree": 3, "disagree": 0}, "on_each_pair's_order": {"agree": 3, "disagree": 0}, "mean_difference": 0.383, "mean_absolute_difference_as_percent_of_the_mean_size": 33.1, "mean_absolute_difference_in_changes_between_members_as_percent_of_their_mean_size": 16.8}, "RPBE against r²SCAN+rVV10": {"on_each_member's_sign": {"agree": 3, "disagree": 0}, "on_each_pair's_order": {"agree": 3, "disagree": 0}, "mean_difference": 0.17, "mean_absolute_difference_as_percent_of_the_mean_size": 14.7, "mean_absolute_difference_in_changes_between_members_as_percent_of_their_mean_size": 12.6}}}, {"quantity": "the saddle's energy from the gas, in eV", "methods_and_checks": ["Plane-wave PAW DFT on slabs in the DFT code, with no zero-point terms. A learned potential proposed the structures, r²SCAN+rVV10 converged them, and any other method is a single point on those. Where 17 saddles from the same search were set against experiments, mostly for small molecules on silicon and metals, r²SCAN+rVV10's energy from the gas was off by 0.38 eV on average (70% of their mean size), and too low in 16. Against seven measured activation energies of eliminations from silanes, halodisilanes and germanes in the gas, r²SCAN+rVV10 with zero-point terms was off by 0.18 eV on average (8%), and missed our mark on the changes between like reactions (0.28 eV off, or about 100% of their mean size). On those molecules ωB97M-V (7%) and CCSD(T) (5%) met our marks. The highest step of one atom's removal didn't predict the measured activation energies of eight whole etches of Si and SiO₂, and missed our mark. Three of those, all by halogens or their atoms, had a stage for which no path to a stable product was found, and the other five were off by 0.8 eV on average (about 80%). RPBE has no dispersion term, so can put a state that dispersion binds, as it does a large adsorbed molecule, far too high. The methods' agreement is therefore also counted without it. A value “on a cluster” is a hybrid's on the slab, corrected to the named method on a cluster that is cut from it, and so isn't independent of that hybrid's."], "members": [{"member": "H₂O", "note": "Its own record lists a doubt.", "r²SCAN+rVV10": 0.54, "CCSD(T) on a cluster": 1.01, "HSE06-D3(BJ)": 0.7, "rev-vdW-DF2": 0.59, "RPBE": 1.39, "ωB97M-V": 0.89}, {"member": "NH₃", "note": "Its own record lists a doubt. Its saddle is very loose, or another motion's.", "r²SCAN+rVV10": -0.03, "CCSD(T) on a cluster": 0.38, "HSE06-D3(BJ)": 0.1, "rev-vdW-DF2": 0.05, "RPBE": 0.88, "ωB97M-V": 0.28}, {"member": "none", "note": "Its own record lists a doubt.", "r²SCAN+rVV10": 1.36, "CCSD(T) on a cluster": 1.66, "HSE06-D3(BJ)": 1.45, "rev-vdW-DF2": 1.33, "RPBE": 1.71, "ωB97M-V": 1.55}], "agreement": {"margin": 0.03, "all methods but CCSD(T) on a cluster and RPBE": {"on_each_member's_sign": {"agree": 2, "disagree": 0, "too_close_to_tell": 1}, "on_each_pair's_order": {"agree": 3, "disagree": 0}}, "all methods": {"on_each_member's_sign": {"agree": 2, "disagree": 0, "too_close_to_tell": 1}, "on_each_pair's_order": {"agree": 3, "disagree": 0}}, "HSE06-D3(BJ) against r²SCAN+rVV10": {"on_each_member's_sign": {"agree": 2, "disagree": 0, "too_close_to_tell": 1}, "on_each_pair's_order": {"agree": 3, "disagree": 0}, "mean_difference": 0.127, "mean_absolute_difference_as_percent_of_the_mean_size": 19.7, "mean_absolute_difference_in_changes_between_members_as_percent_of_their_mean_size": 5.0}, "rev-vdW-DF2 against r²SCAN+rVV10": {"on_each_member's_sign": {"agree": 2, "disagree": 0, "too_close_to_tell": 1}, "on_each_pair's_order": {"agree": 3, "disagree": 0}, "mean_difference": 0.0333, "mean_absolute_difference_as_percent_of_the_mean_size": 8.3, "mean_absolute_difference_in_changes_between_members_as_percent_of_their_mean_size": 7.9}, "ωB97M-V against r²SCAN+rVV10": {"on_each_member's_sign": {"agree": 2, "disagree": 0, "too_close_to_tell": 1}, "on_each_pair's_order": {"agree": 3, "disagree": 0}, "mean_difference": 0.283, "mean_absolute_difference_as_percent_of_the_mean_size": 44.0, "mean_absolute_difference_in_changes_between_members_as_percent_of_their_mean_size": 11.5}, "CCSD(T) on a cluster against r²SCAN+rVV10": {"on_each_member's_sign": {"agree": 2, "disagree": 0, "too_close_to_tell": 1}, "on_each_pair's_order": {"agree": 3, "disagree": 0}, "mean_difference": 0.393, "mean_absolute_difference_as_percent_of_the_mean_size": 61.1, "mean_absolute_difference_in_changes_between_members_as_percent_of_their_mean_size": 12.2}, "RPBE against r²SCAN+rVV10": {"on_each_member's_sign": {"agree": 2, "disagree": 0, "too_close_to_tell": 1}, "on_each_pair's_order": {"agree": 3, "disagree": 0}, "mean_difference": 0.703, "mean_absolute_difference_as_percent_of_the_mean_size": 109.3, "mean_absolute_difference_in_changes_between_members_as_percent_of_their_mean_size": 40.3}}}, {"quantity": "the adsorption energy, in eV", "methods_and_checks": ["Plane-wave PAW DFT on slabs in the DFT code, with no zero-point terms. A learned potential proposed the structures, r²SCAN+rVV10 converged them, and any other method is a single point on those. Where 17 saddles from the same search were set against experiments, mostly for small molecules on silicon and metals, r²SCAN+rVV10's energy from the gas was off by 0.38 eV on average (70% of their mean size), and too low in 16. Against seven measured activation energies of eliminations from silanes, halodisilanes and germanes in the gas, r²SCAN+rVV10 with zero-point terms was off by 0.18 eV on average (8%), and missed our mark on the changes between like reactions (0.28 eV off, or about 100% of their mean size). On those molecules ωB97M-V (7%) and CCSD(T) (5%) met our marks. The highest step of one atom's removal didn't predict the measured activation energies of eight whole etches of Si and SiO₂, and missed our mark. Three of those, all by halogens or their atoms, had a stage for which no path to a stable product was found, and the other five were off by 0.8 eV on average (about 80%). RPBE has no dispersion term, so can put a state that dispersion binds, as it does a large adsorbed molecule, far too high. The methods' agreement is therefore also counted without it. A value “on a cluster” is a hybrid's on the slab, corrected to the named method on a cluster that is cut from it, and so isn't independent of that hybrid's."], "members": [{"member": "H₂O", "note": "Its own record lists a doubt.", "r²SCAN+rVV10": -0.66, "CCSD(T) on a cluster": -0.65, "HSE06-D3(BJ)": -0.59, "rev-vdW-DF2": -0.56, "RPBE": 0.13, "ωB97M-V": -0.68}, {"member": "NH₃", "note": "Its own record lists a doubt.", "CCSD(T) on a cluster": -0.67, "HSE06-D3(BJ)": -0.66, "rev-vdW-DF2": -0.62, "RPBE": 0.03, "ωB97M-V": -0.7}, {"member": "none", "note": "Its own record lists a doubt.", "r²SCAN+rVV10": -0.25, "CCSD(T) on a cluster": -0.25, "HSE06-D3(BJ)": -0.22, "rev-vdW-DF2": -0.21, "RPBE": 0.11, "ωB97M-V": -0.26}]}, {"quantity": "the reaction energy, in eV", "methods_and_checks": ["Plane-wave PAW DFT on slabs in the DFT code, with no zero-point terms. A learned potential proposed the structures, r²SCAN+rVV10 converged them, and any other method is a single point on those. Where 17 saddles from the same search were set against experiments, mostly for small molecules on silicon and metals, r²SCAN+rVV10's energy from the gas was off by 0.38 eV on average (70% of their mean size), and too low in 16. Against seven measured activation energies of eliminations from silanes, halodisilanes and germanes in the gas, r²SCAN+rVV10 with zero-point terms was off by 0.18 eV on average (8%), and missed our mark on the changes between like reactions (0.28 eV off, or about 100% of their mean size). On those molecules ωB97M-V (7%) and CCSD(T) (5%) met our marks. The highest step of one atom's removal didn't predict the measured activation energies of eight whole etches of Si and SiO₂, and missed our mark. Three of those, all by halogens or their atoms, had a stage for which no path to a stable product was found, and the other five were off by 0.8 eV on average (about 80%). RPBE has no dispersion term, so can put a state that dispersion binds, as it does a large adsorbed molecule, far too high. The methods' agreement is therefore also counted without it. A value “on a cluster” is a hybrid's on the slab, corrected to the named method on a cluster that is cut from it, and so isn't independent of that hybrid's. A relay comes back unchanged, so it can't change this energy. Any differences here only show which forms of the surface and the product each case's search found."], "members": [{"member": "H₂O", "note": "Its own record lists a doubt.", "r²SCAN+rVV10": -0.6, "CCSD(T) on a cluster": -0.52, "HSE06-D3(BJ)": -0.46, "rev-vdW-DF2": -0.58, "RPBE": -0.39, "ωB97M-V": -0.53}, {"member": "NH₃", "note": "Its own record lists a doubt.", "r²SCAN+rVV10": -0.59, "CCSD(T) on a cluster": -0.52, "HSE06-D3(BJ)": -0.46, "rev-vdW-DF2": -0.58, "RPBE": -0.39, "ωB97M-V": -0.53}, {"member": "none", "note": "Its own record lists a doubt.", "r²SCAN+rVV10": -0.6, "CCSD(T) on a cluster": -0.52, "HSE06-D3(BJ)": -0.46, "rev-vdW-DF2": -0.58, "RPBE": -0.39, "ωB97M-V": -0.53}], "agreement": {"margin": 0.03, "all methods but CCSD(T) on a cluster and RPBE": {"on_each_member's_sign": {"agree": 3, "disagree": 0}, "on_each_pair's_order": {"agree": 0, "disagree": 0, "too_close_to_tell": 3}}, "all methods": {"on_each_member's_sign": {"agree": 3, "disagree": 0}, "on_each_pair's_order": {"agree": 0, "disagree": 0, "too_close_to_tell": 3}}, "HSE06-D3(BJ) against r²SCAN+rVV10": {"on_each_member's_sign": {"agree": 3, "disagree": 0}, "on_each_pair's_order": {"agree": 0, "disagree": 0, "too_close_to_tell": 3}, "mean_difference": 0.137, "mean_absolute_difference_as_percent_of_the_mean_size": 22.9, "mean_absolute_difference_in_changes_between_members_as_percent_of_their_mean_size": null}, "rev-vdW-DF2 against r²SCAN+rVV10": {"on_each_member's_sign": {"agree": 3, "disagree": 0}, "on_each_pair's_order": {"agree": 0, "disagree": 0, "too_close_to_tell": 3}, "mean_difference": 0.0167, "mean_absolute_difference_as_percent_of_the_mean_size": 2.8, "mean_absolute_difference_in_changes_between_members_as_percent_of_their_mean_size": null}, "ωB97M-V against r²SCAN+rVV10": {"on_each_member's_sign": {"agree": 3, "disagree": 0}, "on_each_pair's_order": {"agree": 0, "disagree": 0, "too_close_to_tell": 3}, "mean_difference": 0.0667, "mean_absolute_difference_as_percent_of_the_mean_size": 11.2, "mean_absolute_difference_in_changes_between_members_as_percent_of_their_mean_size": null}, "CCSD(T) on a cluster against r²SCAN+rVV10": {"on_each_member's_sign": {"agree": 3, "disagree": 0}, "on_each_pair's_order": {"agree": 0, "disagree": 0, "too_close_to_tell": 3}, "mean_difference": 0.0767, "mean_absolute_difference_as_percent_of_the_mean_size": 12.8, "mean_absolute_difference_in_changes_between_members_as_percent_of_their_mean_size": null}, "RPBE against r²SCAN+rVV10": {"on_each_member's_sign": {"agree": 3, "disagree": 0}, "on_each_pair's_order": {"agree": 0, "disagree": 0, "too_close_to_tell": 3}, "mean_difference": 0.207, "mean_absolute_difference_as_percent_of_the_mean_size": 34.6, "mean_absolute_difference_in_changes_between_members_as_percent_of_their_mean_size": null}}}]}